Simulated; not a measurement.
{"formula": "BaLaF5", "space_group": "P4/mmm", "property": "effective masses", "method": {"name": "r²SCAN without spin–orbit coupling or phonons, as the bare bands' conductivity masses, averaged over each edge's carriers at 300 K", "program": "The DFT code and BoltzTraP2 26.3.1"}, "notes": ["A carrier's mass is the harmonic mean over directions.", "The distance to the next band is the least at one k-point, among the states within 0.1 eV of the edge.", "Values are capped at 50 mₑ. A heavier mass is only rough, and the interpolation's noise can make it far too light.", "The remaining notes are on the crystal's structure and ground state.", "The gap of a halide in r²SCAN is typically 25 to 35% too narrow, by our tests."], "caution": "Some of these results are doubtful; see the notes after them.", "values": {"electron_mass_mₑ": 12, "electron_masses_by_direction_mₑ": {"in the ab plane": 8.2, "along c": "over 50"}, "electron_density_of_states_mass_mₑ": 21, "effective_density_of_conduction_states_at_300_K_per_cm3": 2.4e+21, "conduction_bottom_at": "X", "distance_to_the_next_conduction_band_eV": 0.08, "hole_mass_mₑ": 11, "hole_masses_by_direction_mₑ": {"in the ab plane": 17, "along c": 6.9}, "hole_density_of_states_mass_mₑ": 10, "effective_density_of_valence_states_at_300_K_per_cm3": 8.5e+20, "valence_top_at": "Γ", "distance_to_the_next_valence_band_eV": 0.02}, "structure": {"cell": {"a": 4.077, "c": 6.548}, "sites": [["Ba", "1a", 0, 0, 0], ["La", "1d", 0.5, 0.5, 0.5], ["F", "1c", 0.5, 0.5, 0], ["F", "4i", 0, 0.5, 0.3]], "relaxed_in": "r²SCAN", "starting_structure": "a calculated one from the Alexandria database"}, "ground_state": {"method": "r²SCAN", "program": "dft", "energy_above_hull_meV_per_atom": 29, "magnetic_order": "none"}, "notes_on_the_results": {"notes": ["Electrons, whose edge lies at X: 8.21 mₑ in the ab plane and 1600 along c, with a harmonic mean of 12.3. Their density-of-states mass, with all bands and valleys, is 20.7 mₑ. At the edge's own wavevector, the next band lies 0.22 eV higher. Among the states within 0.1 eV of the edge, that vertical distance falls to about 0.08 eV.", "HSE06 puts the conduction bottom at Γ, so the electrons' masses may differ from these."], "on_the_method": {"known_error": "We have no test on bands as narrow as its electrons' and holes', whose masses depend strongly on the functional, and whose real carriers often hop as small polarons."}}, "run_times": {"this_property": ["r²SCAN single point with band energies, 3 runs (7 atoms, 96 k-points): from 10 s (bands at 60 k-points) to 14 s (bands at 67 k-points) on 4 vCPUs (AMD EPYC), summing to 37 s.", "r²SCAN single point with band energies, 2 runs (7 atoms, 96 k-points, bands at 320 k-points): 15 to 16 s each on 16 vCPUs (AMD EPYC).", "BoltzTraP2, band interpolation and Boltzmann transport (7 atoms, 10 bands, 366 irreducible k-points): 9 s on 4 vCPUs (Intel Xeon).", "Together these used 11 vCPU-minutes."]}}